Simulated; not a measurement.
{"formula": "Ti4MoRu3", "space_group": "P4/mmm", "property": "plasma frequency and Fermi velocity", "method": {"name": "r²SCAN", "program": "The DFT code and BoltzTraP2 26.3.1", "known_error": "In our tests on 28 metals, its plasma frequencies missed the measured ones by 13% in the median and were mostly too high, most of all in the magnets Fe and FeSn, at 1.7 and 2.6 times the measured."}, "notes": ["BoltzTraP2 interpolated the bands from 2736 irreducible k-points. The sums over the Fermi surface are at 300 K, without spin–orbit coupling. The plasma frequency is Drude's, unscreened. All electrons are taken to have one mean free path λ, which isn't calculated. Correlations that make electrons heavier are left out."], "values": {"plasma_frequency_eV": 4.93, "rms_fermi_velocity_1e5_m_per_s": 4.94, "resistivity_times_mean_free_path_1e-16_ohm_m2": 11.1, "lowest_plasma_frequency_eV": 3.93, "highest_plasma_frequency_eV": 5.37, "resistivity_times_mean_free_path_along_best_axis_1e-16_ohm_m2": 9.09, "resistivity_times_mean_free_path_along_worst_axis_1e-16_ohm_m2": 19.4}, "structure": {"cell": {"a": 3.076, "c": 12.458}, "sites": [["Ti", "2g", 0, 0, 0.1295], ["Ti", "2g", 0, 0, 0.3763], ["Mo", "1c", 0.5, 0.5, 0], ["Ru", "1d", 0.5, 0.5, 0.5], ["Ru", "2h", 0.5, 0.5, 0.255]], "relaxed_in": "r²SCAN", "starting_structure": "a calculated one from the Alexandria database"}, "ground_state": {"method": "r²SCAN", "program": "dft", "energy_above_hull_meV_per_atom": 32, "magnetic_order": "none"}, "notes_on_the_results": {"notes": ["The plasma frequency is 5.37 eV in the ab plane and 3.93 along c, with a root mean square of 4.93. On their own k-mesh, these sums have 0.56 states per eV and atom at the Fermi level.", "The resistivity times λ is 9.09 × 10⁻¹⁶ Ω m² in the ab plane and 19.4 along c, with a harmonic mean of 11.1."]}, "run_times": {"this_property": ["r²SCAN single point with band energies, 2 runs (8 atoms, 392 k-points): 13 s (bands at 84 k-points) and 19 s (bands at 180 k-points) on 4 vCPUs (AMD EPYC).", "r²SCAN single point with band energies, 8 runs (8 atoms, 392 k-points): from 6 s (bands at 320 k-points) to 21 s (bands at 1,368 k-points) on 16 vCPUs (AMD EPYC), summing to 1.9 min.", "BoltzTraP2, band interpolation and Boltzmann transport, 5 runs (8 atoms, 7 bands): from 7 s (84 irreducible k-points) to 79 s (2,736 irreducible k-points) on 4 vCPUs (AMD EPYC), summing to 2.0 min.", "Together these used 40 vCPU-minutes."]}}